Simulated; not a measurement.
{"formula": "CdIn4P4Se", "space_group": "R3m", "property": "Seebeck coefficient against doping and temperature", "of": {"carriers": "holes"}, "method": {"name": "Boltzmann equation at a constant relaxation time, on HSE06's bands with spin–orbit coupling, as our own script fitted them to its levels and r²SCAN's", "program": "The DFT code and BoltzTraP2 26.3.1", "known_error": "In our tests on 16 doped crystals with gaps under 1 eV in r²SCAN, it missed 66 measured coefficients by 20 μV/K in the median, and nine in ten by under 70. Our checks add no k-points between the lines that a note describes, so a value can occasionally be off by several times what they show, above all where many bands cross near an edge, as in a supercell."}, "notes": ["Each mass is that of one parabolic band with as many holes and the same conductivity or Seebeck coefficient.", "The values without an axis are for grains of all orientations side by side.", "While one sign of carrier conducts, the coefficient depends on how the relaxation time changes with energy, and not on its length. The second set of values has scattering in proportion to the density of states, which in doped crystals missed measurements by more, nearly always falling short, and sometimes had the wrong sign.", "Doping only moves the Fermi level in the static crystal's bands, which is crude at 10²¹ per cm³. Phonon drag and polarons are left out, and whether the crystal can be so doped or so heated isn't calculated."], "caution": "The crystal's structure or ground state is in some doubt; see the notes after the results.", "structure": {"cell": {"a": 4.178, "c": 51.618}, "sites": [["Cd", "3a", 0, 0, 0], ["In", "3a", 0, 0, 0.1957], ["In", "3a", 0, 0, 0.3977], ["In", "3a", 0, 0, 0.5945], ["In", "3a", 0, 0, 0.7967], ["P", "3a", 0, 0, 0.0484], ["P", "3a", 0, 0, 0.2455], ["P", "3a", 0, 0, 0.4475], ["P", "3a", 0, 0, 0.8464], ["Se", "3a", 0, 0, 0.645]], "relaxed_in": "r²SCAN+rVV10", "starting_structure": "a calculated one, made by putting other elements into a structure from the Materials Project or the Crystallography Open Database and relaxing it with the learned potential PET-OMat"}, "values": {"net_doping_per_cm3": [1e+18, 1e+19, 1e+20, 1e+21], "seebeck_coefficient_microvolt_per_K": {"300 K": [447, 258, 119, 39], "600 K": [576, 381, 204, 76], "900 K": [648, 451, 262, 109]}, "seebeck_coefficient_with_scattering_by_density_of_states_microvolt_per_K": {"300 K": [365, 179, 64, 17], "600 K": [490, 296, 134, 37], "900 K": [541, 367, 187, 57]}, "seebeck_coefficient_by_axis_microvolt_per_K": {"a": {"300 K": [445, 256, 115, 36], "600 K": [566, 371, 192, 71], "900 K": [634, 438, 249, 105]}, "c": {"300 K": [499, 315, 189, 48], "600 K": [694, 497, 307, 92], "900 K": [735, 539, 338, 119]}}, "conductivity_over_relaxation_time_1e18_per_ohm_m_s": {"300 K": [0.043, 0.41, 3.2, 31], "600 K": [0.034, 0.34, 3.2, 30], "900 K": [0.032, 0.32, 3.1, 30]}, "conductivity_over_relaxation_time_by_axis_1e18_per_ohm_m_s": {"a": {"300 K": [0.062, 0.59, 4.6, 35], "600 K": [0.047, 0.47, 4.3, 34], "900 K": [0.042, 0.41, 4.0, 34]}, "c": {"300 K": [0.0049, 0.048, 0.54, 24], "600 K": [0.0082, 0.083, 1.0, 23], "900 K": [0.013, 0.13, 1.4, 22]}}, "undoped_seebeck_coefficient_microvolt_per_K": {"600 K": -812, "900 K": -537}, "undoped_seebeck_coefficient_with_scattering_by_density_of_states_microvolt_per_K": {"600 K": -1032, "900 K": -683}, "undoped_seebeck_coefficient_by_axis_microvolt_per_K": {"a": {"600 K": -719, "900 K": -484}, "c": {"600 K": -1022, "900 K": -655}}, "undoped_conductivity_over_relaxation_time_1e18_per_ohm_m_s": {"600 K": 2.1e-05, "900 K": 0.0021}, "undoped_conductivity_over_relaxation_time_by_axis_1e18_per_ohm_m_s": {"a": {"600 K": 2.2e-05, "900 K": 0.0022}, "c": {"600 K": 1.9e-05, "900 K": 0.0019}}, "undoped_carriers_of_each_sign_per_cm3": {"600 K": 71000000000000.0, "900 K": 7900000000000000.0}, "fermi_level_below_the_valence_band_top_eV": {"300 K": [-0.07, -0.01, 0.09, 0.33], "600 K": [-0.21, -0.09, 0.05, 0.32], "900 K": [-0.37, -0.19, 0.0, 0.3]}, "conductivity_mass_in_electron_masses": {"300 K": [0.65, 0.69, 0.88, 0.91], "600 K": [0.82, 0.83, 0.89, 0.93], "900 K": [0.88, 0.88, 0.9, 0.95]}, "seebeck_mass_in_electron_masses": {"300 K": [0.7, 0.72, 0.96, 1.3], "600 K": [0.95, 0.97, 1.1, 1.3], "900 K": [1.1, 1.1, 1.2, 1.3]}, "highest_power_factor_over_relaxation_time_1e10_W_per_m_K2_s": {"300 K": 5.4, "600 K": 18, "900 K": 35}, "doping_at_that_power_factor_per_cm3": {"300 K": 5e+20, "600 K": 6e+20, "900 K": 9e+20}, "seebeck_coefficient_at_that_power_factor_microvolt_per_K": {"300 K": 59, "600 K": 99, "900 K": 117}, "with_a_coefficient_of_at_least_100_microvolt_per_K": {"highest_power_factor_over_relaxation_time_1e10_W_per_m_K2_s": {"300 K": 4.9, "600 K": 18}, "doping_at_that_power_factor_per_cm3": {"300 K": 2e+20, "600 K": 6e+20}, "seebeck_coefficient_at_that_power_factor_microvolt_per_K": {"300 K": 102, "600 K": 101}}, "gap_of_these_bands_eV": 1.24}, "ground_state": {"method": "r²SCAN+rVV10", "program": "dft", "energy_above_hull_meV_per_atom": 11, "magnetic_order": "none"}, "notes_on_the_results": {"notes": ["The bands are r²SCAN's, corrected by a fit to HSE06's own levels at 35 k-points. Near the edges the fit misses a point that is left out of it by about 2 meV, on average.", "The bands have a gap of 1.24 eV, against a gap of 0.88 eV in r²SCAN with spin–orbit coupling.", "The sums count the calculated bands' states within 1.2 eV of the band edges, with BoltzTraP2's limit on the Fermi function's argument (fd._FD_XMAX) set to 60. For the second set, our script finds the mean squared velocity at each energy in bins of 0.005 meV, on up to eight randomly shifted k-meshes.", "BoltzTraP2 interpolated the bands from 712 k-points that symmetry leaves distinct, and misses further points near the edges by about 1 meV. The crystal's lattice planes lie up to 17.2 Å apart, so each k-point near a band edge was put on a line of 16 across the zone, at right angles to those planes. As a check, the sums were repeated with lines of half as many, and with a Fourier series that is smoother from one line to the next, each time with other random shifts. That changes the given tables of Seebeck coefficients and conductivities by 2% or less, with a coefficient's size taken as at least 86 μV/K and at most 500.", "At 900 K and light doping, the undoped crystal's own electrons and holes shrink the second set's values. Those values then hang on the gap.", "The undoped values hang on the gap, and the coefficient above all on the assumption that electrons and holes have the same relaxation time. At 600 and 900 K they hold only for a perfect crystal, since a real one's defects can outnumber so few carriers. At 300 K so few carriers cross the gap that they aren't given.", "The highest power factor is sought among the dopings of 10¹⁷ to 10²¹ per cm³ that give the coefficient the carriers' own sign, and leave the Fermi level within 0.5 eV of the gap. At 300 and 600 K its coefficient is under 100 μV/K in size, so the carriers' own conduction of heat would leave a poor thermoelectric.", "The remaining notes are on the crystal's structure and ground state.", "At its size, the gap in r²SCAN+rVV10 is typically 20 to 40% too narrow, by our tests, and can be under half the real one."]}, "run_times": {"this_property": ["r²SCAN single point, 2 runs (10 atoms): 10 s (49 k-points) and 15 s (196 k-points) on 4 vCPUs.", "r²SCAN single point with band energies, 2 runs (10 atoms, 121 k-points): 14 s (bands at 3 k-points) and 24 s (bands at 72 k-points) on 4 vCPUs (AMD EPYC).", "r²SCAN+SOC single point with band energies, 11 runs (10 atoms, 100 k-points): from 15 s (bands at 4 k-points) to 3.5 min (bands at 123 k-points) on 16 vCPUs, summing to 14 min.", "Gaussian-process model of a hybrid's correction to the bands, 3 runs: 1 to 2 s each on 4 vCPUs (AMD EPYC), summing to 5 s.", "HSE06+SOC single point with band energies, 2 runs (10 atoms, 16 k-points, light settings): 4.1 min (bands at 13 k-points) and 4.8 min (bands at 18 k-points) on 16 vCPUs (AMD EPYC).", "BoltzTraP2, band interpolation and Boltzmann transport, 3 runs (10 atoms, 28 bands): from 63 s (712 irreducible k-points) to 84 s (368 irreducible k-points) on 4 vCPUs (AMD EPYC), summing to 3.6 min.", "Together these used 6.3 vCPU-hours."]}}